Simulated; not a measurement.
{"formula": "BaBi2O6", "space_group": "P-31m", "property": "surface energy and band edges", "of": {"face": "(1 0 -1 0)", "termination": "half a plane of BaO2, with Bi at 1.62 Å beneath it as cut"}, "method": {"name": "r²SCAN on a slab, with HSE06 for the band edges that are marked so", "program": "dft", "known_error": "In our tests on ten faces, ionisation energies were on average 0.4 eV off in HSE06 and 0.8 in r²SCAN, and up to 1.1 and 1.7 too low (MgO), and seven faces' affinities 0.3 and 0.4 eV off on average, and up to 0.9 and 1.2; the surface energy is untested."}, "notes": ["The band edges are the crystal's own, and leave out the face's states in the gap.", "The cut leaves half of one plane on each side, and a face that ends in a whole plane can have very different values.", "The cut breaks 6.2 Ba–O (2.73 Å) and 6.2 Bi–O (2.11 Å) bonds per nm², for the two new faces together.", "The slab is bare and stoichiometric. A learned potential (PET-OMat) chose its cut and starting positions, from which r²SCAN relaxed it, with its middle held. A reconstruction may have been missed.", "The remaining notes are on the crystal's structure and ground state.", "The gap in r²SCAN is typically 20 to 30% too narrow, by our tests."], "caution": "The crystal's structure or ground state is in some doubt; see the notes after the results.", "structure": {"cell": {"a": 5.606, "c": 5.779}, "sites": [["Ba", "1a", 0, 0, 0], ["Bi", "2d", "1/3", "2/3", 0.5], ["O", "6k", 0.3805, 0, 0.295]], "relaxed_in": "r²SCAN", "starting_structure": "a calculated one, made by putting other elements into a structure from the Materials Project or the Crystallography Open Database and relaxing it with the learned potential PET-OMat", "slab": {"atoms": 90, "thickness_A": 24.3, "surface_cell": {"a": 5.61, "b": 11.56, "gamma": 90.0}}}, "values": {"surface_energy_J_per_m2": 0.95, "ionisation_energy_eV": 6.76, "electron_affinity_eV": 4.85, "ionisation_energy_hse06_eV": 7.48, "electron_affinity_hse06_eV": 4.66, "gap_at_face_eV": 1.49, "filled_surface_states_above_valence_top_eV": 0.43, "tensile_surface_stress_averaged_over_directions_N_per_m": 0.2, "outer_atoms_move_out_from_slab_middle_A": {"O": -0.01, "Ba": -0.22}}, "ground_state": {"method": "r²SCAN", "program": "dft", "energy_above_hull_meV_per_atom": 0, "magnetic_order": "none"}, "notes_on_the_results": {"notes": ["The values leave out spin–orbit coupling, which takes the crystal's gap from 1.92 to 1.95 eV, and can move both band edges.", "The remaining notes are on the crystal's structure and ground state.", "Learned potentials relaxed some other structures of this formula and put them higher, and DFT didn't calculate them, so one may still be lower."]}, "run_times": {"this_property": ["The learned potential PET-OMat, first guess at the structure, which DFT may not use (9 atoms): 9 s on 4 vCPUs (Intel Xeon).", "The learned potential PET-OMat, screening and relaxations of candidate slabs, 3 runs (at most 128 atoms): from 50 s (1 face) to 8.6 min (13 faces) on 16 vCPUs (AMD EPYC), summing to 11 min.", "r²SCAN relaxation in a fixed cell, 2 runs (6 k-points, cell with vacuum): 25 s (27 atoms, 6 steps) and 60 s (54 atoms, 5 steps) on 4 vCPUs (AMD EPYC 9R45).", "r²SCAN relaxation in a fixed cell, 4 runs (6 k-points, cell with vacuum): from 16 s (45 atoms, 5 steps) to 46 s (90 atoms, 5 steps) on 16 vCPUs (AMD EPYC), summing to 1.9 min.", "r²SCAN single point, 6 runs: from 6 s (9 atoms, 84 k-points) to 78 s (54 atoms, 12 k-points, cell with vacuum) on 4 vCPUs, summing to 2.7 min.", "r²SCAN single point, 6 runs (cell with vacuum): from 14 s (45 atoms, 12 k-points) to 43 s (90 atoms, 8 k-points) on 16 vCPUs (AMD EPYC), summing to 2.5 min.", "r²SCAN single point with band energies, 3 runs (cell with vacuum): from 48 s (72 atoms, 12 k-points, bands at 18 k-points) to 83 s (90 atoms, 8 k-points, bands at 22 k-points) on 16 vCPUs (AMD EPYC), summing to 3.0 min.", "r²SCAN single point with band energies (9 atoms, 4×4×4 k-mesh, bands at 1 k-point): 7 s on 4 vCPUs (AMD EPYC).", "HSE06 single point with band energies (9 atoms, 4×4×4 k-mesh, bands at 2 k-points): 14 s on 16 vCPUs (Intel Xeon).", "HSE06 single point, 3 runs (6 k-points, cell with vacuum): from 3.3 min (27 atoms) to 22 min (54 atoms) on 16 vCPUs, summing to 44 min.", "Together these used 17 vCPU-hours.", "These runs were for 3 cuts of its faces together."]}}